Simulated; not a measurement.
{"formula": "LaWN3", "space_group": "R3c", "property": "Seebeck coefficient against doping and temperature", "of": {"carriers": "holes"}, "method": {"name": "Boltzmann equation at a constant relaxation time, on r²SCAN's bands with spin–orbit coupling", "program": "The DFT code and BoltzTraP2 26.3.1", "known_error": "In our only tests with gaps over 1 eV in r²SCAN, on three oxides and TiCoSb, whose gaps reach 2.2 eV, it fell short of all 14 measured coefficients, typically by a third."}, "notes": ["BoltzTraP2 interpolated the bands from 491 k-points that symmetry leaves distinct, and misses further points near the edges by about 1 meV.", "Each mass is that of one parabolic band with as many holes and the same conductivity or Seebeck coefficient. Those are of the holes alone, and count the undoped crystal's own among them.", "The values without an axis are for grains of all orientations side by side.", "While one sign of carrier conducts, the coefficient depends on how the relaxation time changes with energy, and not on its length. The second set of values has scattering in proportion to the density of states, which in doped crystals missed measurements by more, nearly always falling short, and sometimes had the wrong sign.", "Doping only moves the Fermi level in the static crystal's bands, which is crude at 10²¹ per cm³. Phonon drag and polarons are left out, and whether the crystal can be so doped or so heated isn't calculated.", "The remaining notes are on the crystal's structure and ground state.", "The gap in r²SCAN is typically 20 to 30% too narrow, by our tests."], "caution": "Some of these results are doubtful; see the notes after them.", "values": {"net_doping_per_cm3": [1e+18, 1e+19, 1e+20, 1e+21], "seebeck_coefficient_microvolt_per_K": {"300 K": [644, 446, 252, 92], "600 K": [737, 539, 342, 160], "900 K": [752, 589, 392, 202]}, "seebeck_coefficient_with_scattering_by_density_of_states_microvolt_per_K": {"300 K": [596, 398, 208, 57], "600 K": [680, 482, 286, 105], "900 K": [682, 530, 333, 144]}, "seebeck_coefficient_by_axis_microvolt_per_K": {"a": {"300 K": [644, 446, 252, 91], "600 K": [735, 537, 340, 158], "900 K": [751, 586, 389, 198]}, "c": {"300 K": [645, 447, 253, 94], "600 K": [740, 542, 346, 165], "900 K": [755, 595, 398, 207]}}, "conductivity_over_relaxation_time_1e18_per_ohm_m_s": {"300 K": [0.02, 0.2, 2.0, 20], "600 K": [0.019, 0.19, 1.9, 19], "900 K": [0.018, 0.18, 1.8, 17]}, "conductivity_over_relaxation_time_by_axis_1e18_per_ohm_m_s": {"a": {"300 K": [0.02, 0.2, 2.0, 20], "600 K": [0.019, 0.19, 1.9, 18], "900 K": [0.018, 0.17, 1.7, 17]}, "c": {"300 K": [0.02, 0.2, 2.0, 20], "600 K": [0.02, 0.2, 2.0, 20], "900 K": [0.019, 0.19, 1.9, 18]}}, "undoped_seebeck_coefficient_microvolt_per_K": {"900 K": -183}, "undoped_seebeck_coefficient_with_scattering_by_density_of_states_microvolt_per_K": {"900 K": -323}, "undoped_seebeck_coefficient_by_axis_microvolt_per_K": {"a": {"900 K": -162}, "c": {"900 K": -217}}, "undoped_conductivity_over_relaxation_time_1e18_per_ohm_m_s": {"900 K": 0.005}, "undoped_conductivity_over_relaxation_time_by_axis_1e18_per_ohm_m_s": {"a": {"900 K": 0.0048}, "c": {"900 K": 0.0055}}, "undoped_carriers_of_each_sign_per_cm3": {"900 K": 1.1e+17}, "fermi_level_below_the_valence_band_top_eV": {"300 K": [-0.13, -0.07, 0.0, 0.11], "600 K": [-0.31, -0.19, -0.07, 0.08], "900 K": [-0.52, -0.34, -0.16, 0.04]}, "conductivity_mass_in_electron_masses": {"300 K": [1.4, 1.4, 1.4, 1.4], "600 K": [1.5, 1.5, 1.5, 1.5], "900 K": [1.6, 1.6, 1.6, 1.6]}, "seebeck_mass_in_electron_masses": {"300 K": [3.2, 3.2, 3.2, 3.3], "600 K": [3.3, 3.3, 3.3, 3.4], "900 K": [3.3, 3.3, 3.3, 3.2]}, "highest_power_factor_over_relaxation_time_1e10_W_per_m_K2_s": {"300 K": 17, "600 K": 48, "900 K": 70}, "doping_at_that_power_factor_per_cm3": {"300 K": 5e+20, "600 K": 1e+21, "900 K": 1e+21}, "seebeck_coefficient_at_that_power_factor_microvolt_per_K": {"300 K": 130, "600 K": 160, "900 K": 202}, "gap_of_these_bands_eV": 1.37}, "structure": {"cell": {"a": 5.681, "c": 13.925}, "sites": [["La", "6a", 0, 0, 0], ["W", "6a", 0, 0, 0.2479], ["N", "18b", 0.0006, 0.4511, 0.0186]], "relaxed_in": "r²SCAN", "starting_structure": "a calculated one from the Materials Project"}, "ground_state": {"method": "r²SCAN", "program": "dft", "energy_above_hull_meV_per_atom": 0, "magnetic_order": "none"}, "notes_on_the_results": {"notes": ["The undoped crystal's own electrons and holes change the coefficient by 10 μV/K or more up to 10¹⁸ per cm³ at 900 K, and the second set's often at heavier doping and lower temperature too. Those values hang on the gap, and on giving electrons and holes the same relaxation time. r²SCAN usually makes a gap too narrow. HSE06 gives these bands a gap of 1.91 eV.", "The bands have a gap of 1.37 eV, against a gap of 1.47 eV without spin–orbit coupling. r²SCAN puts empty f bands too low and filled ones too high, so these results would be unreliable if the narrow f bands of La lay near a band edge, which this calculation doesn't tell.", "Within 0.3 eV of their top, the valence bands have maxima at the zone-boundary point k = (0, 0.5, 1) (3 valleys) and at Γ (one valley, 0.20 eV lower). Here k is in the reciprocal axes of the conventional cell. Valleys with a barrier of under 15 meV between them count as one.", "The undoped values hang on the gap, and the coefficient above all on the assumption that electrons and holes have the same relaxation time. At 300 and 600 K the gap is too wide for the sums to give them.", "The highest power factor is sought among the dopings of 10¹⁷ to 10²¹ per cm³ that give the coefficient the carriers' own sign, and leave the Fermi level within 0.5 eV of the gap. At 600 and 900 K it is still rising at one of those limits."]}, "run_times": {"this_property": ["r²SCAN+SOC single point with band energies, 3 runs (10 atoms, 4×4×4 k-mesh): from 14 s (bands at 44 k-points) to 35 s (bands at 260 k-points) on 16 vCPUs (AMD EPYC), summing to 79 s.", "BoltzTraP2, band interpolation and Boltzmann transport (10 atoms, 16 bands, 491 irreducible k-points): 8 s on 4 vCPUs (Intel Xeon).", "BoltzTraP2, band interpolation and search for valleys (10 atoms, 16 bands, 491 irreducible k-points): 4 s on 4 vCPUs (Intel Xeon).", "Together these used 22 vCPU-minutes."]}}